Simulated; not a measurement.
{"formula": "PdSi64", "space_group": "P-43m", "property": "elastic stiffness", "method": {"name": "r²SCAN, from the stresses under strains of about 1% with the atoms relaxed, at 0 K", "program": "dft", "known_error": "In our tests of r²SCAN on semiconductors and insulators without moments, the bulk modulus was typically 6% from the measured one (167 crystals), and the shear modulus 4%, mostly too high (57)."}, "notes": ["The constants are the independent ones, in Voigt's notation.", "The first three moduli are a polycrystal's, as Hill's means of Reuss's and Voigt's bounds, and they give the sound speeds and the Debye temperature. The hydrostatic bulk modulus is a single crystal's, in the limit of zero pressure. The minimum conductivity is Cahill's estimate of what vibrations alone would carry in the same solid fully disordered, at high temperature, and isn't the crystal's.", "An elastically stable crystal can still have unstable vibrations.", "The remaining notes are on the crystal's structure and ground state.", "In an intermetallic compound, boride, carbide or silicide of a transition metal, the gap in r²SCAN can be too wide as well as too narrow."], "structure": {"cell": {"a": 10.911}, "sites": [["Pd", "1a", 0, 0, 0], ["Si", "4e", 0.1301, 0.1301, 0.1301], ["Si", "4e", 0.2533, 0.2533, 0.2533], ["Si", "4e", 0.625, 0.625, 0.625], ["Si", "4e", 0.7499, 0.7499, 0.7499], ["Si", "6f", 0.2519, 0, 0], ["Si", "6g", 0.2501, 0.5, 0.5], ["Si", "12h", 0.2499, 0.5, 0], ["Si", "12i", 0.1253, 0.1253, 0.6248], ["Si", "12i", 0.3758, 0.3758, 0.1246]], "relaxed_in": "r²SCAN", "starting_structure": "a calculated one from the Open Quantum Materials Database"}, "values": {"bulk_modulus_GPa": 97.1, "shear_modulus_GPa": 63.5, "young_modulus_GPa": 156, "poisson_ratio": 0.23, "elastically_stable": true, "elastic_constants_GPa": {"C11": 165, "C12": 63.1, "C44": 73.5}, "density_g_per_cm3": 2.43, "hydrostatic_bulk_modulus_GPa": 97.1, "bulk_modulus_bounds_GPa": [97.1, 97.1], "shear_modulus_bounds_GPa": [62.5, 64.5], "universal_anisotropy_index": 0.16, "bulk_over_shear_modulus": 1.53, "young_moduli_along_x_y_z_GPa": [130, 130, 130], "linear_compressibilities_along_x_y_z_per_TPa": [3.43, 3.43, 3.43], "longitudinal_sound_speed_km_per_s": 8.64, "transverse_sound_speed_km_per_s": 5.11, "mean_sound_speed_km_per_s": 5.66, "debye_temperature_K": 621, "minimum_lattice_thermal_conductivity_W_per_m_K": 1.4}, "ground_state": {"method": "r²SCAN", "program": "dft", "energy_above_hull_meV_per_atom": 27, "magnetic_order": "none"}, "run_times": {"this_property": ["r²SCAN relaxation in a fixed cell for the elastic constants, 2 runs (65 atoms, 54 k-points, 5 steps): 2.2 to 2.3 min each on 16 vCPUs (AMD EPYC).", "r²SCAN relaxation in a fixed cell for the elastic constants (65 atoms, 54 k-points, 2 steps): 5 s on one H100 GPU.", "r²SCAN single point for the elastic constants (65 atoms, 54 k-points): 51 s on 4 vCPUs (AMD EPYC 9R45).", "Together these used 75 vCPU-minutes and 5 s of an H100."]}}